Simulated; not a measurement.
{"material": "amorphous AlBO₃ on GaN", "family": "amorphous insulators on GaN and silicon carbide", "design": {"channel": "GaN", "host": "Al", "guest": "B", "share": 0.5, "nitrogen": 0}, "what": "one periodic stack of amorphous AlBO₃ and GaN(0001), with two interfaces", "formula": "Al27Ga120B27H18N120O90", "method": "Quenched from the melt with the learned potential PET-MAD, and partly relaxed in r²SCAN with the channel's inner planes held. The barriers use this stack's line-up, HSE06 edges for the channel, and dielectric-dependent PBE0 edges for the vibrating glass. The channel is two mirrored halves, whose backs are capped with hydrogen and face each other across a gap.", "check_against_measurements": {"summary": "Barriers for holes were compared with 18 photoemission values from three groups, mostly of simple oxides on GaN. A change of insulator within one group's values was 0.63 eV off, against 1.03 eV for predicting no change, but among the metal oxides alone it was hardly better than predicting no change. Barriers for electrons failed the same check (1.6 eV off, no better than no change), and oxynitrides, the interface's own dipole and the other properties are unchecked.", "properties": {"barrier for holes": {"bar": "missed, with an error in a change of 0.63 eV, where 0.5 was allowed and predicting no change gives 1.03", "least_change_taken_as_resolved": "0.65 eV"}}, "failed": {"barrier for electrons": "an error in a change of 1.63 eV, against a bar of 0.50 and 1.60 for predicting no change"}}, "known_limit": "Against 12 measured cases on GaN and SiC, ten of this method's conduction edges were within about 0.8 eV, as often high as low. MgO's was about 3 eV too low, and that of an oxide of Al and Ti 1.5 eV too high. So a change in the barrier for electrons between insulators was no better than predicting none.", "caveats": ["By our own rule, a cell is partly crystallised if its cations' strongest Bragg peak is over half a perfect crystal's. Glassy ones have 0.15 to 0.4 of it, and some lie between.", "The hybrid's gaps of these glasses can miss those of real films by about 2 eV either way. Silica's is 9.9 eV against a measured 8.9 (Afanas'ev and Stesmans, 2000), and MgO's barriers on GaN are 2.3 eV for holes and 0.1 for electrons, against a measured 1.2 and 2.8 (Supardan and colleagues, 2019)."], "against_photoemission": "This very pair wasn't compared. In the check's Al₂O₃ on GaN, the insulator's conduction edge over the channel's valence edge is 0.13 eV above the median of 3 series of measurements (whose values span 0.8 eV), and the barrier for holes is within 0.1 eV of the median of 2 series of measurements (whose values span 0.8 eV). In the check's Al₀.₆₄Ti₀.₃₆O₁.₆₈ on GaN, the insulator's conduction edge over the channel's valence edge is 1.55 eV above one group's measured value, and the barrier for holes is 0.66 eV above one group's measured value. This design may miss by another amount.", "quench_ps": 13.8, "partly_crystallised": false, "strongest_bragg_peak_of_the_cations": 0.126, "barriers_ev": {"electrons": 3.081, "holes": 2.246}, "r2scan_gap_at_one_k_point_ev": 1.837, "largest_force_left_ev_angstrom": 0.051, "structure_from_learned_potential": {"lattice_angstrom": [[9.567, 5.524, 0.0], [-9.567, 5.524, 0.0], [0.0, 0.0, 47.73]], "sites_fractional": [["Ga", 0.0031, 0.5043, 0.5853], ["Ga", 0.1624, 0.8276, 0.5877], ["Ga", 0.9938, 0.0026, 0.5869], ["Ga", 0.1691, 0.3321, 0.5878], ["Ga", 0.336, 0.6663, 0.5876], ["Ga", 0.3248, 0.1597, 0.587], ["Ga", 0.4987, 0.4957, 0.5865], ["Ga", 0.6626, 0.8282, 0.5855], ["Ga", 0.4947, 0.9996, 0.5913], ["Ga", 0.671, 0.3332, 0.5892], ["Ga", 0.8301, 0.6685, 0.5867], ["Ga", 0.8331, 0.1686, 0.5851], ["N", 0.1716, 0.666, 0.5732], ["N", 0.3291, 0.9956, 0.5749], ["N", 0.1619, 0.1656, 0.5731], ["N", 0.3314, 0.4967, 0.5737], ["N", 0.4996, 0.8373, 0.5748], ["N", 0.4992, 0.3275, 0.576], ["N", 0.6628, 0.663, 0.5722], ["N", 0.8252, 0.9975, 0.5731], ["N", 0.663, 0.1643, 0.575], ["N", 0.8336, 0.5022, 0.5742], ["N", 0.9985, 0.8368, 0.5747], ["N", 0.0034, 0.3354, 0.5741], ["Ga", 0.1681, 0.667, 0.5329], ["Ga", 0.3332, 0.9989, 0.534], ["Ga", 0.166, 0.1668, 0.5329], ["Ga", 0.3328, 0.4996, 0.5333], ["Ga", 0.4998, 0.8347, 0.5339], ["Ga", 0.5002, 0.3326, 0.534], ["Ga", 0.6663, 0.6662, 0.5324], ["Ga", 0.8322, 0.9993, 0.5326], ["Ga", 0.6649, 0.1656, 0.5339], ["Ga", 0.8328, 0.5002, 0.5334], ["Ga", 0.0002, 0.8341, 0.5337], ["Ga", 0.0015, 0.3339, 0.5331], ["N", 0.0, 0.5, 0.52], ["N", 0.1667, 0.8333, 0.52], ["N", 0.0, 0.0, 0.52], ["N", 0.1667, 0.3333, 0.52], ["N", 0.3333, 0.6667, 0.52], ["N", 0.3333, 0.1667, 0.52], ["N", 0.5, 0.5, 0.52], ["N", 0.6667, 0.8333, 0.52], ["N", 0.5, 0.0, 0.52], ["N", 0.6667, 0.3333, 0.52], ["N", 0.8333, 0.6667, 0.52], ["N", 0.8333, 0.1667, 0.52], ["Ga", 0.0, 0.5, 0.479], ["Ga", 0.1667, 0.8333, 0.479], ["Ga", 0.0, 0.0, 0.479], ["Ga", 0.1667, 0.3333, 0.479], ["Ga", 0.3333, 0.6667, 0.479], ["Ga", 0.3333, 0.1667, 0.479], ["Ga", 0.5, 0.5, 0.479], ["Ga", 0.6667, 0.8333, 0.479], ["Ga", 0.5, 0.0, 0.479], ["Ga", 0.6667, 0.3333, 0.479], ["Ga", 0.8333, 0.6667, 0.479], ["Ga", 0.8333, 0.1667, 0.479], ["N", 0.1667, 0.6667, 0.4656], ["N", 0.3333, 1.0, 0.4656], ["N", 0.1667, 0.1667, 0.4656], ["N", 0.3333, 0.5, 0.4656], ["N", 0.5, 0.8333, 0.4656], ["N", 0.5, 0.3333, 0.4656], ["N", 0.6667, 0.6667, 0.4656], ["N", 0.8333, 1.0, 0.4656], ["N", 0.6667, 0.1667, 0.4656], ["N", 0.8333, 0.5, 0.4656], ["N", 0.0, 0.8333, 0.4656], ["N", 1.0, 0.3333, 0.4656], ["Ga", 0.1667, 0.6667, 0.4246], ["Ga", 0.3333, 1.0, 0.4246], ["Ga", 0.1667, 0.1667, 0.4246], ["Ga", 0.3333, 0.5, 0.4246], ["Ga", 0.5, 0.8333, 0.4246], ["Ga", 0.5, 0.3333, 0.4246], ["Ga", 0.6667, 0.6667, 0.4246], ["Ga", 0.8333, 1.0, 0.4246], ["Ga", 0.6667, 0.1667, 0.4246], ["Ga", 0.8333, 0.5, 0.4246], ["Ga", 0.0, 0.8333, 0.4246], ["Ga", 1.0, 0.3333, 0.4246], ["N", 0.0, 0.5, 0.4112], ["N", 0.1667, 0.8333, 0.4112], ["N", 0.0, 0.0, 0.4112], ["N", 0.1667, 0.3333, 0.4112], ["N", 0.3333, 0.6667, 0.4112], ["N", 0.3333, 0.1667, 0.4112], ["N", 0.5, 0.5, 0.4112], ["N", 0.6667, 0.8333, 0.4112], ["N", 0.5, 0.0, 0.4112], ["N", 0.6667, 0.3333, 0.4112], ["N", 0.8333, 0.6667, 0.4112], ["N", 0.8333, 0.1667, 0.4112], ["Ga", 0.0, 0.5, 0.3702], ["Ga", 0.1667, 0.8333, 0.3702], ["Ga", 0.0, 0.0, 0.3702], ["Ga", 0.1667, 0.3333, 0.3702], ["Ga", 0.3333, 0.6667, 0.3702], ["Ga", 0.3333, 0.1667, 0.3702], ["Ga", 0.5, 0.5, 0.3702], ["Ga", 0.6667, 0.8333, 0.3702], ["Ga", 0.5, 0.0, 0.3702], ["Ga", 0.6667, 0.3333, 0.3702], ["Ga", 0.8333, 0.6667, 0.3702], ["Ga", 0.8333, 0.1667, 0.3702], ["N", 0.1667, 0.6667, 0.3568], ["N", 0.3333, 1.0, 0.3568], ["N", 0.1667, 0.1667, 0.3568], ["N", 0.3333, 0.5, 0.3568], ["N", 0.5, 0.8333, 0.3568], ["N", 0.5, 0.3333, 0.3568], ["N", 0.6667, 0.6667, 0.3568], ["N", 0.8333, 1.0, 0.3568], ["N", 0.6667, 0.1667, 0.3568], ["N", 0.8333, 0.5, 0.3568], ["N", 0.0, 0.8333, 0.3568], ["N", 1.0, 0.3333, 0.3568], ["H", 0.3333, 1.0, 0.3354], ["H", 0.1667, 0.1667, 0.3354], ["H", 0.3333, 0.5, 0.3354], ["H", 0.5, 0.8333, 0.3354], ["H", 0.6667, 0.6667, 0.3354], ["H", 0.6667, 0.1667, 0.3354], ["H", 0.8333, 0.5, 0.3354], ["H", 0.0, 0.8333, 0.3354], ["H", 1.0, 0.3333, 0.3354], ["Ga", 0.0011, 0.5134, 0.996], ["Ga", 0.1789, 0.8371, 0.9988], ["Ga", 0.0066, 0.9964, 0.9972], ["Ga", 0.1672, 0.3337, 0.0052], ["Ga", 0.3374, 0.6692, 0.9992], ["Ga", 0.3402, 0.1694, 0.0016], ["Ga", 0.506, 0.4973, 0.0019], ["Ga", 0.6679, 0.8315, 0.0005], ["Ga", 0.5086, 0.0005, 0.0003], ["Ga", 0.6739, 0.3337, 0.0011], ["Ga", 0.8397, 0.6705, 0.0038], ["Ga", 0.8333, 0.1644, 0.995], ["N", 0.1694, 0.6675, 0.0133], ["N", 0.3427, 0.0045, 0.0141], ["N", 0.1699, 0.1685, 0.0136], ["N", 0.3368, 0.4991, 0.0129], ["N", 0.5042, 0.8324, 0.0147], ["N", 0.5062, 0.3325, 0.0146], ["N", 0.6678, 0.6671, 0.0149], ["N", 0.8401, 0.0018, 0.011], ["N", 0.6748, 0.166, 0.0135], ["N", 0.8362, 0.5013, 0.0147], ["N", 0.0114, 0.8365, 0.014], ["N", 0.9993, 0.3374, 0.009], ["Ga", 0.1665, 0.667, 0.0536], ["Ga", 0.3345, 0.9997, 0.0544], ["Ga", 0.1666, 0.1652, 0.0548], ["Ga", 0.3349, 0.5019, 0.0547], ["Ga", 0.5004, 0.8332, 0.0546], ["Ga", 0.5012, 0.3329, 0.055], ["Ga", 0.6669, 0.6675, 0.0551], ["Ga", 0.8347, 0.0008, 0.0529], ["Ga", 0.6676, 0.1657, 0.054], ["Ga", 0.834, 0.4999, 0.0547], ["Ga", 0.0029, 0.8347, 0.0543], ["Ga", 0.9971, 0.334, 0.0534], ["N", 0.0, 0.5, 0.0678], ["N", 0.1667, 0.8333, 0.0678], ["N", 0.0, 0.0, 0.0678], ["N", 0.1667, 0.3333, 0.0678], ["N", 0.3333, 0.6667, 0.0678], ["N", 0.3333, 0.1667, 0.0678], ["N", 0.5, 0.5, 0.0678], ["N", 0.6667, 0.8333, 0.0678], ["N", 0.5, 0.0, 0.0678], ["N", 0.6667, 0.3333, 0.0678], ["N", 0.8333, 0.6667, 0.0678], ["N", 0.8333, 0.1667, 0.0678], ["Ga", 0.0, 0.5, 0.1088], ["Ga", 0.1667, 0.8333, 0.1088], ["Ga", 0.0, 0.0, 0.1088], ["Ga", 0.1667, 0.3333, 0.1088], ["Ga", 0.3333, 0.6667, 0.1088], ["Ga", 0.3333, 0.1667, 0.1088], ["Ga", 0.5, 0.5, 0.1088], ["Ga", 0.6667, 0.8333, 0.1088], ["Ga", 0.5, 0.0, 0.1088], ["Ga", 0.6667, 0.3333, 0.1088], ["Ga", 0.8333, 0.6667, 0.1088], ["Ga", 0.8333, 0.1667, 0.1088], ["N", 0.1667, 0.6667, 0.1222], ["N", 0.3333, 1.0, 0.1222], ["N", 0.1667, 0.1667, 0.1222], ["N", 0.3333, 0.5, 0.1222], ["N", 0.5, 0.8333, 0.1222], ["N", 0.5, 0.3333, 0.1222], ["N", 0.6667, 0.6667, 0.1222], ["N", 0.8333, 1.0, 0.1222], ["N", 0.6667, 0.1667, 0.1222], ["N", 0.8333, 0.5, 0.1222], ["N", 0.0, 0.8333, 0.1222], ["N", 1.0, 0.3333, 0.1222], ["Ga", 0.1667, 0.6667, 0.1632], ["Ga", 0.3333, 1.0, 0.1632], ["Ga", 0.1667, 0.1667, 0.1632], ["Ga", 0.3333, 0.5, 0.1632], ["Ga", 0.5, 0.8333, 0.1632], ["Ga", 0.5, 0.3333, 0.1632], ["Ga", 0.6667, 0.6667, 0.1632], ["Ga", 0.8333, 1.0, 0.1632], ["Ga", 0.6667, 0.1667, 0.1632], ["Ga", 0.8333, 0.5, 0.1632], ["Ga", 0.0, 0.8333, 0.1632], ["Ga", 1.0, 0.3333, 0.1632], ["N", 0.0, 0.5, 0.1767], ["N", 0.1667, 0.8333, 0.1767], ["N", 0.0, 0.0, 0.1767], ["N", 0.1667, 0.3333, 0.1767], ["N", 0.3333, 0.6667, 0.1767], ["N", 0.3333, 0.1667, 0.1767], ["N", 0.5, 0.5, 0.1767], ["N", 0.6667, 0.8333, 0.1767], ["N", 0.5, 0.0, 0.1767], ["N", 0.6667, 0.3333, 0.1767], ["N", 0.8333, 0.6667, 0.1767], ["N", 0.8333, 0.1667, 0.1767], ["Ga", 0.0, 0.5, 0.2177], ["Ga", 0.1667, 0.8333, 0.2177], ["Ga", 0.0, 0.0, 0.2177], ["Ga", 0.1667, 0.3333, 0.2177], ["Ga", 0.3333, 0.6667, 0.2177], ["Ga", 0.3333, 0.1667, 0.2177], ["Ga", 0.5, 0.5, 0.2177], ["Ga", 0.6667, 0.8333, 0.2177], ["Ga", 0.5, 0.0, 0.2177], ["Ga", 0.6667, 0.3333, 0.2177], ["Ga", 0.8333, 0.6667, 0.2177], ["Ga", 0.8333, 0.1667, 0.2177], ["N", 0.1667, 0.6667, 0.2311], ["N", 0.3333, 1.0, 0.2311], ["N", 0.1667, 0.1667, 0.2311], ["N", 0.3333, 0.5, 0.2311], ["N", 0.5, 0.8333, 0.2311], ["N", 0.5, 0.3333, 0.2311], ["N", 0.6667, 0.6667, 0.2311], ["N", 0.8333, 1.0, 0.2311], ["N", 0.6667, 0.1667, 0.2311], ["N", 0.8333, 0.5, 0.2311], ["N", 0.0, 0.8333, 0.2311], ["N", 1.0, 0.3333, 0.2311], ["H", 0.3333, 1.0, 0.2524], ["H", 0.1667, 0.1667, 0.2524], ["H", 0.3333, 0.5, 0.2524], ["H", 0.5, 0.8333, 0.2524], ["H", 0.6667, 0.6667, 0.2524], ["H", 0.6667, 0.1667, 0.2524], ["H", 0.8333, 0.5, 0.2524], ["H", 0.0, 0.8333, 0.2524], ["H", 1.0, 0.3333, 0.2524], ["Al", 0.4596, 0.3302, 0.9414], ["O", 0.3486, 0.951, 0.8154], ["O", 0.0352, 0.7359, 0.9154], ["O", 0.6636, 0.8108, 0.9611], ["O", 0.7146, 0.3381, 0.6266], ["B", 0.5765, 0.2888, 0.8331], ["O", 0.1524, 0.16, 0.6637], ["O", 0.5179, 0.5364, 0.7137], ["O", 0.4431, 0.2672, 0.8259], ["O", 0.8709, 0.1987, 0.6242], ["B", 0.4029, 0.5048, 0.9127], ["Al", 0.8404, 0.4584, 0.7591], ["Al", 0.5313, 0.0297, 0.8179], ["O", 0.8761, 0.3164, 0.7634], ["O", 0.02, 0.3384, 0.671], ["O", 0.3542, 0.4316, 0.6761], ["O", 0.8268, 0.0472, 0.6615], ["O", 0.3128, 0.5499, 0.9048], ["Al", 0.5745, 0.6298, 0.8509], ["O", 0.9389, 0.9227, 0.7833], ["B", 0.6865, 0.294, 0.9373], ["O", 0.1097, 0.4679, 0.8053], ["O", 0.7769, 0.2653, 0.9221], ["O", 0.3633, 0.3735, 0.9187], ["O", 0.8087, 0.6808, 0.6242], ["O", 0.5042, 0.1632, 0.665], ["O", 0.7982, 0.5083, 0.7898], ["Al", 0.1174, 0.4255, 0.8961], ["O", 0.4968, 0.5227, 0.6247], ["O", 0.7337, 0.7024, 0.7372], ["Al", 0.3274, 0.3863, 0.7754], ["B", 0.1905, 0.2741, 0.7387], ["O", 0.6836, 0.4242, 0.8329], ["O", 0.3728, 0.6418, 0.825], ["B", 0.8013, 0.4713, 0.8166], ["O", 0.0055, 0.4551, 0.7118], ["B", 0.852, 0.979, 0.7805], ["O", 0.2599, 0.7586, 0.9136], ["O", 0.5036, 0.7257, 0.8675], ["O", 0.7821, 0.9572, 0.9135], ["O", 0.9593, 0.9192, 0.8882], ["Al", 0.1236, 0.0739, 0.6965], ["O", 0.3482, 0.1847, 0.9627], ["O", 0.8728, 0.2056, 0.7106], ["O", 0.9923, 0.5674, 0.9607], ["B", 0.475, 0.4654, 0.6883], ["Al", 0.4846, 0.9346, 0.7601], ["B", 0.8779, 0.238, 0.9323], ["Al", 0.6919, 0.5392, 0.7143], ["O", 0.4719, 0.9982, 0.6288], ["O", 0.7615, 0.964, 0.8015], ["O", 0.0097, 0.5085, 0.6248], ["Al", 0.3688, 0.836, 0.9458], ["O", 0.4307, 0.4579, 0.8482], ["Al", 0.6644, 0.6554, 0.9497], ["O", 0.5516, 0.61, 0.9145], ["O", 0.0568, 0.9975, 0.9616], ["Al", 0.1057, 0.8924, 0.8929], ["O", 0.3402, 0.7876, 0.8598], ["O", 0.5315, 0.9798, 0.9627], ["B", 0.0555, 0.5403, 0.8214], ["O", 0.6679, 0.7436, 0.8239], ["Al", 0.0592, 0.4328, 0.7688], ["O", 0.2996, 0.8656, 0.7681], ["B", 0.5992, 0.8991, 0.724], ["B", 0.1188, 0.6737, 0.9096], ["O", 0.1885, 0.3043, 0.6275], ["B", 0.9621, 0.3287, 0.6994], ["B", 0.2082, 0.7683, 0.8507], ["O", 0.4672, 0.5447, 0.7702], ["O", 0.8567, 0.0487, 0.7571], ["O", 0.5809, 0.3007, 0.9247], ["O", 0.7228, 0.4249, 0.733], ["Al", 0.7956, 0.9106, 0.6826], ["O", 0.6396, 0.7685, 0.625], ["B", 0.4969, 0.6454, 0.6265], ["Al", 0.635, 0.3308, 0.6605], ["O", 0.9512, 0.0278, 0.6231], ["O", 0.0658, 0.6445, 0.666], ["O", 0.0445, 0.5838, 0.7591], ["B", 0.8849, 0.087, 0.6366], ["B", 0.2006, 0.1866, 0.6361], ["O", 0.0346, 0.8291, 0.7502], ["Al", 0.6592, 0.9519, 0.9413], ["O", 0.1438, 0.4031, 0.8612], ["O", 0.2332, 0.7952, 0.7138], ["B", 0.2689, 0.9043, 0.6948], ["O", 0.2276, 0.0267, 0.9121], ["Al", 0.2475, 0.4684, 0.8323], ["O", 0.1705, 0.3746, 0.755], ["Al", 0.7951, 0.1557, 0.7437], ["B", 0.0354, 0.8884, 0.7768], ["B", 0.4436, 0.0301, 0.655], ["O", 0.061, 0.5479, 0.8984], ["O", 0.586, 0.4418, 0.6801], ["O", 0.5564, 0.8841, 0.8285], ["O", 0.3374, 0.6816, 0.9624], ["B", 0.7403, 0.7311, 0.6386], ["O", 0.7181, 0.3291, 0.9649], ["B", 0.6658, 0.8598, 0.8183], ["Al", 0.151, 0.7545, 0.7457], ["O", 0.5366, 0.489, 0.9638], ["Al", 0.5554, 0.6525, 0.7433], ["O", 0.8277, 0.6931, 0.9663], ["O", 0.9182, 0.4751, 0.8275], ["O", 0.5848, 0.0578, 0.7833], ["O", 0.3563, 0.9214, 0.673], ["Al", 0.9462, 0.5457, 0.6909], ["O", 0.5964, 0.1804, 0.8368], ["O", 0.9456, 0.9425, 0.7032], ["O", 0.2862, 0.3476, 0.8112], ["O", 0.6105, 0.0263, 0.7312], ["O", 0.8242, 0.1317, 0.9549], ["O", 0.2168, 0.9915, 0.6999], ["O", 0.2654, 0.1286, 0.6236], ["Al", 0.9042, 0.7954, 0.724], ["O", 0.8107, 0.3946, 0.6729], ["O", 0.6529, 0.8641, 0.7036], ["O", 0.7519, 0.7544, 0.6661], ["B", 0.6672, 0.605, 0.9006], ["O", 0.7537, 0.6085, 0.9214], ["O", 0.3866, 0.6646, 0.6245], ["O", 0.143, 0.2299, 0.7125], ["O", 0.1245, 0.7654, 0.6233], ["Al", 0.8829, 0.3503, 0.6433], ["Al", 0.3967, 0.741, 0.8947], ["O", 0.8802, 0.6489, 0.7047], ["O", 0.1473, 0.8299, 0.8635], ["O", 0.2439, 0.8871, 0.9617], ["Al", 0.1791, 0.3364, 0.6671], ["B", 0.4345, 0.751, 0.8437], ["O", 0.2771, 0.2428, 0.7529], ["B", 0.2625, 0.9089, 0.7942], ["O", 0.516, 0.7974, 0.7446], ["O", 0.1467, 0.6731, 0.829], ["Al", 0.9094, 0.637, 0.9416], ["B", 0.8749, 0.9426, 0.9016], ["O", 0.689, 0.6161, 0.8737], ["O", 0.1357, 0.9031, 0.795], ["B", 0.3937, 0.355, 0.8293], ["Al", 0.2118, 0.0217, 0.9475], ["O", 0.5089, 0.864, 0.9192], ["B", 0.0709, 0.6479, 0.6383], ["O", 0.0059, 0.292, 0.9208]]}, "structure_after_r2scan": {"lattice_angstrom": [[9.567, 5.524, 0.0], [-9.567, 5.524, 0.0], [0.0, 0.0, 47.73]], "sites_fractional": [["Ga", 0.0016, 0.5037, 0.5857], ["Ga", 0.1608, 0.8271, 0.588], ["Ga", 0.9928, 0.0023, 0.5871], ["Ga", 0.1678, 0.3317, 0.5876], ["Ga", 0.3342, 0.6655, 0.5877], ["Ga", 0.3223, 0.1588, 0.5876], ["Ga", 0.4974, 0.4951, 0.5865], ["Ga", 0.6608, 0.8274, 0.5856], ["Ga", 0.4927, 0.9991, 0.5915], ["Ga", 0.6685, 0.3327, 0.5893], ["Ga", 0.8289, 0.6684, 0.587], ["Ga", 0.8315, 0.168, 0.5853], ["N", 0.17, 0.6652, 0.5734], ["N", 0.3275, 0.9954, 0.5752], ["N", 0.1606, 0.1653, 0.5731], ["N", 0.3305, 0.4965, 0.5737], ["N", 0.4981, 0.8368, 0.575], ["N", 0.497, 0.3266, 0.5762], ["N", 0.6616, 0.6626, 0.5723], ["N", 0.8241, 0.9971, 0.5734], ["N", 0.6616, 0.1639, 0.5752], ["N", 0.8322, 0.5018, 0.5744], ["N", 0.9973, 0.8365, 0.5748], ["N", 0.0019, 0.3349, 0.5742], ["Ga", 0.168, 0.6669, 0.533], ["Ga", 0.3329, 0.9991, 0.5342], ["Ga", 0.166, 0.1667, 0.533], ["Ga", 0.3327, 0.4996, 0.5332], ["Ga", 0.4996, 0.8347, 0.5339], ["Ga", 0.4998, 0.3323, 0.5341], ["Ga", 0.6663, 0.6661, 0.5325], ["Ga", 0.8321, 0.9992, 0.5328], ["Ga", 0.6646, 0.1655, 0.534], ["Ga", 0.8326, 0.5003, 0.5335], ["Ga", 1.0, 0.8341, 0.5338], ["Ga", 0.0014, 0.334, 0.5331], ["N", 0.0, 0.5, 0.52], ["N", 0.1667, 0.8333, 0.52], ["N", 0.0, 0.0, 0.52], ["N", 0.1667, 0.3333, 0.52], ["N", 0.3333, 0.6667, 0.52], ["N", 0.3333, 0.1667, 0.52], ["N", 0.5, 0.5, 0.52], ["N", 0.6667, 0.8333, 0.52], ["N", 0.5, 0.0, 0.52], ["N", 0.6667, 0.3333, 0.52], ["N", 0.8333, 0.6667, 0.52], ["N", 0.8333, 0.1667, 0.52], ["Ga", 0.0, 0.5, 0.479], ["Ga", 0.1667, 0.8333, 0.479], ["Ga", 0.0, 0.0, 0.479], ["Ga", 0.1667, 0.3333, 0.479], ["Ga", 0.3333, 0.6667, 0.479], ["Ga", 0.3333, 0.1667, 0.479], ["Ga", 0.5, 0.5, 0.479], ["Ga", 0.6667, 0.8333, 0.479], ["Ga", 0.5, 0.0, 0.479], ["Ga", 0.6667, 0.3333, 0.479], ["Ga", 0.8333, 0.6667, 0.479], ["Ga", 0.8333, 0.1667, 0.479], ["N", 0.1667, 0.6667, 0.4656], ["N", 0.3333, 1.0, 0.4656], ["N", 0.1667, 0.1667, 0.4656], ["N", 0.3333, 0.5, 0.4656], ["N", 0.5, 0.8333, 0.4656], ["N", 0.5, 0.3333, 0.4656], ["N", 0.6667, 0.6667, 0.4656], ["N", 0.8333, 1.0, 0.4656], ["N", 0.6667, 0.1667, 0.4656], ["N", 0.8333, 0.5, 0.4656], ["N", 0.0, 0.8333, 0.4656], ["N", 1.0, 0.3333, 0.4656], ["Ga", 0.1667, 0.6667, 0.4246], ["Ga", 0.3333, 1.0, 0.4246], ["Ga", 0.1667, 0.1667, 0.4246], ["Ga", 0.3333, 0.5, 0.4246], ["Ga", 0.5, 0.8333, 0.4246], ["Ga", 0.5, 0.3333, 0.4246], ["Ga", 0.6667, 0.6667, 0.4246], ["Ga", 0.8333, 1.0, 0.4246], ["Ga", 0.6667, 0.1667, 0.4246], ["Ga", 0.8333, 0.5, 0.4246], ["Ga", 0.0, 0.8333, 0.4246], ["Ga", 1.0, 0.3333, 0.4246], ["N", 0.0, 0.5, 0.4112], ["N", 0.1667, 0.8333, 0.4112], ["N", 0.0, 0.0, 0.4112], ["N", 0.1667, 0.3333, 0.4112], ["N", 0.3333, 0.6667, 0.4112], ["N", 0.3333, 0.1667, 0.4112], ["N", 0.5, 0.5, 0.4112], ["N", 0.6667, 0.8333, 0.4112], ["N", 0.5, 0.0, 0.4112], ["N", 0.6667, 0.3333, 0.4112], ["N", 0.8333, 0.6667, 0.4112], ["N", 0.8333, 0.1667, 0.4112], ["Ga", 0.0, 0.5, 0.3702], ["Ga", 0.1667, 0.8333, 0.3702], ["Ga", 0.0, 0.0, 0.3702], ["Ga", 0.1667, 0.3333, 0.3702], ["Ga", 0.3333, 0.6667, 0.3702], ["Ga", 0.3333, 0.1667, 0.3702], ["Ga", 0.5, 0.5, 0.3702], ["Ga", 0.6667, 0.8333, 0.3702], ["Ga", 0.5, 0.0, 0.3702], ["Ga", 0.6667, 0.3333, 0.3702], ["Ga", 0.8333, 0.6667, 0.3702], ["Ga", 0.8333, 0.1667, 0.3702], ["N", 0.1667, 0.6667, 0.3568], ["N", 0.3333, 1.0, 0.3568], ["N", 0.1667, 0.1667, 0.3568], ["N", 0.3333, 0.5, 0.3568], ["N", 0.5, 0.8333, 0.3568], ["N", 0.5, 0.3333, 0.3568], ["N", 0.6667, 0.6667, 0.3568], ["N", 0.8333, 1.0, 0.3568], ["N", 0.6667, 0.1667, 0.3568], ["N", 0.8333, 0.5, 0.3568], ["N", 0.0, 0.8333, 0.3568], ["N", 1.0, 0.3333, 0.3568], ["H", 0.3333, 1.0, 0.3354], ["H", 0.1667, 0.1667, 0.3354], ["H", 0.3333, 0.5, 0.3354], ["H", 0.5, 0.8333, 0.3354], ["H", 0.6667, 0.6667, 0.3354], ["H", 0.6667, 0.1667, 0.3354], ["H", 0.8333, 0.5, 0.3354], ["H", 0.0, 0.8333, 0.3354], ["H", 1.0, 0.3333, 0.3354], ["Ga", 0.9997, 0.5143, 0.9963], ["Ga", 0.1762, 0.8368, 0.9991], ["Ga", 0.0048, 0.9969, 0.9976], ["Ga", 0.1667, 0.3341, 0.0054], ["Ga", 0.3353, 0.6698, 0.9995], ["Ga", 0.3384, 0.1692, 0.0019], ["Ga", 0.504, 0.4967, 0.0023], ["Ga", 0.666, 0.8312, 0.0006], ["Ga", 0.5061, 0.0006, 0.0004], ["Ga", 0.6727, 0.3341, 0.0009], ["Ga", 0.8374, 0.6702, 0.0039], ["Ga", 0.8322, 0.164, 0.9959], ["N", 0.1679, 0.668, 0.0135], ["N", 0.3408, 0.0042, 0.0142], ["N", 0.1684, 0.1684, 0.0139], ["N", 0.3359, 0.5002, 0.013], ["N", 0.5032, 0.8331, 0.0147], ["N", 0.505, 0.3323, 0.0147], ["N", 0.6659, 0.667, 0.015], ["N", 0.8381, 0.0013, 0.0113], ["N", 0.6733, 0.1666, 0.0133], ["N", 0.8344, 0.5013, 0.0147], ["N", 0.0091, 0.8361, 0.014], ["N", 0.9983, 0.3376, 0.0094], ["Ga", 0.1661, 0.6671, 0.0537], ["Ga", 0.3343, 0.9996, 0.0544], ["Ga", 0.1663, 0.1651, 0.0548], ["Ga", 0.3348, 0.502, 0.0547], ["Ga", 0.5004, 0.8334, 0.0545], ["Ga", 0.5012, 0.3328, 0.055], ["Ga", 0.6667, 0.6675, 0.0552], ["Ga", 0.8343, 0.0006, 0.053], ["Ga", 0.6673, 0.166, 0.0539], ["Ga", 0.8338, 0.4999, 0.0546], ["Ga", 0.0026, 0.8345, 0.0543], ["Ga", 0.9969, 0.3341, 0.0534], ["N", 0.0, 0.5, 0.0678], ["N", 0.1667, 0.8333, 0.0678], ["N", 0.0, 0.0, 0.0678], ["N", 0.1667, 0.3333, 0.0678], ["N", 0.3333, 0.6667, 0.0678], ["N", 0.3333, 0.1667, 0.0678], ["N", 0.5, 0.5, 0.0678], ["N", 0.6667, 0.8333, 0.0678], ["N", 0.5, 0.0, 0.0678], ["N", 0.6667, 0.3333, 0.0678], ["N", 0.8333, 0.6667, 0.0678], ["N", 0.8333, 0.1667, 0.0678], ["Ga", 0.0, 0.5, 0.1088], ["Ga", 0.1667, 0.8333, 0.1088], ["Ga", 0.0, 0.0, 0.1088], ["Ga", 0.1667, 0.3333, 0.1088], ["Ga", 0.3333, 0.6667, 0.1088], ["Ga", 0.3333, 0.1667, 0.1088], ["Ga", 0.5, 0.5, 0.1088], ["Ga", 0.6667, 0.8333, 0.1088], ["Ga", 0.5, 0.0, 0.1088], ["Ga", 0.6667, 0.3333, 0.1088], ["Ga", 0.8333, 0.6667, 0.1088], ["Ga", 0.8333, 0.1667, 0.1088], ["N", 0.1667, 0.6667, 0.1222], ["N", 0.3333, 1.0, 0.1222], ["N", 0.1667, 0.1667, 0.1222], ["N", 0.3333, 0.5, 0.1222], ["N", 0.5, 0.8333, 0.1222], ["N", 0.5, 0.3333, 0.1222], ["N", 0.6667, 0.6667, 0.1222], ["N", 0.8333, 1.0, 0.1222], ["N", 0.6667, 0.1667, 0.1222], ["N", 0.8333, 0.5, 0.1222], ["N", 0.0, 0.8333, 0.1222], ["N", 1.0, 0.3333, 0.1222], ["Ga", 0.1667, 0.6667, 0.1632], ["Ga", 0.3333, 1.0, 0.1632], ["Ga", 0.1667, 0.1667, 0.1632], ["Ga", 0.3333, 0.5, 0.1632], ["Ga", 0.5, 0.8333, 0.1632], ["Ga", 0.5, 0.3333, 0.1632], ["Ga", 0.6667, 0.6667, 0.1632], ["Ga", 0.8333, 1.0, 0.1632], ["Ga", 0.6667, 0.1667, 0.1632], ["Ga", 0.8333, 0.5, 0.1632], ["Ga", 0.0, 0.8333, 0.1632], ["Ga", 1.0, 0.3333, 0.1632], ["N", 0.0, 0.5, 0.1767], ["N", 0.1667, 0.8333, 0.1767], ["N", 0.0, 0.0, 0.1767], ["N", 0.1667, 0.3333, 0.1767], ["N", 0.3333, 0.6667, 0.1767], ["N", 0.3333, 0.1667, 0.1767], ["N", 0.5, 0.5, 0.1767], ["N", 0.6667, 0.8333, 0.1767], ["N", 0.5, 0.0, 0.1767], ["N", 0.6667, 0.3333, 0.1767], ["N", 0.8333, 0.6667, 0.1767], ["N", 0.8333, 0.1667, 0.1767], ["Ga", 0.0, 0.5, 0.2177], ["Ga", 0.1667, 0.8333, 0.2177], ["Ga", 0.0, 0.0, 0.2177], ["Ga", 0.1667, 0.3333, 0.2177], ["Ga", 0.3333, 0.6667, 0.2177], ["Ga", 0.3333, 0.1667, 0.2177], ["Ga", 0.5, 0.5, 0.2177], ["Ga", 0.6667, 0.8333, 0.2177], ["Ga", 0.5, 0.0, 0.2177], ["Ga", 0.6667, 0.3333, 0.2177], ["Ga", 0.8333, 0.6667, 0.2177], ["Ga", 0.8333, 0.1667, 0.2177], ["N", 0.1667, 0.6667, 0.2311], ["N", 0.3333, 1.0, 0.2311], ["N", 0.1667, 0.1667, 0.2311], ["N", 0.3333, 0.5, 0.2311], ["N", 0.5, 0.8333, 0.2311], ["N", 0.5, 0.3333, 0.2311], ["N", 0.6667, 0.6667, 0.2311], ["N", 0.8333, 1.0, 0.2311], ["N", 0.6667, 0.1667, 0.2311], ["N", 0.8333, 0.5, 0.2311], ["N", 0.0, 0.8333, 0.2311], ["N", 1.0, 0.3333, 0.2311], ["H", 0.3333, 1.0, 0.2524], ["H", 0.1667, 0.1667, 0.2524], ["H", 0.3333, 0.5, 0.2524], ["H", 0.5, 0.8333, 0.2524], ["H", 0.6667, 0.6667, 0.2524], ["H", 0.6667, 0.1667, 0.2524], ["H", 0.8333, 0.5, 0.2524], ["H", 0.0, 0.8333, 0.2524], ["H", 1.0, 0.3333, 0.2524], ["Al", 0.4504, 0.3279, 0.9417], ["O", 0.3293, 0.9343, 0.8166], ["O", 0.0277, 0.7371, 0.9162], ["O", 0.6571, 0.809, 0.9611], ["O", 0.7081, 0.3373, 0.627], ["B", 0.5528, 0.2749, 0.8339], ["O", 0.1494, 0.1649, 0.6647], ["O", 0.5066, 0.5288, 0.7151], ["O", 0.4187, 0.2534, 0.8274], ["O", 0.8657, 0.1977, 0.6246], ["B", 0.3915, 0.5013, 0.9134], ["Al", 0.8271, 0.4499, 0.7601], ["Al", 0.5123, 0.018, 0.819], ["O", 0.8658, 0.3094, 0.7635], ["O", 0.0162, 0.3387, 0.6708], ["O", 0.3476, 0.4354, 0.6767], ["O", 0.8206, 0.0419, 0.6611], ["O", 0.3021, 0.5479, 0.9057], ["Al", 0.5593, 0.6194, 0.8517], ["O", 0.9255, 0.9143, 0.7838], ["B", 0.6753, 0.2926, 0.9369], ["O", 0.0843, 0.4571, 0.8075], ["O", 0.7638, 0.2584, 0.9225], ["O", 0.3488, 0.3703, 0.9203], ["O", 0.8082, 0.6834, 0.6245], ["O", 0.499, 0.1599, 0.6651], ["O", 0.7895, 0.4974, 0.7914], ["Al", 0.1053, 0.4231, 0.8979], ["O", 0.4955, 0.5204, 0.6249], ["O", 0.7228, 0.6983, 0.7377], ["Al", 0.3185, 0.3861, 0.7778], ["B", 0.1828, 0.2657, 0.7417], ["O", 0.6593, 0.4107, 0.8329], ["O", 0.3524, 0.6284, 0.8264], ["B", 0.7828, 0.46, 0.8185], ["O", 0.9997, 0.4535, 0.7115], ["B", 0.8354, 0.9653, 0.7793], ["O", 0.2516, 0.7583, 0.9141], ["O", 0.4909, 0.7189, 0.8679], ["O", 0.775, 0.963, 0.9135], ["O", 0.9522, 0.9214, 0.8894], ["Al", 0.114, 0.0717, 0.6971], ["O", 0.3417, 0.1837, 0.9631], ["O", 0.8693, 0.2039, 0.7102], ["O", 0.9876, 0.5688, 0.9611], ["B", 0.4661, 0.4626, 0.6892], ["Al", 0.4747, 0.9313, 0.7607], ["B", 0.8662, 0.2347, 0.9333], ["Al", 0.6802, 0.5322, 0.7156], ["O", 0.4652, 0.9937, 0.6289], ["O", 0.7308, 0.9387, 0.7979], ["O", 0.0043, 0.5073, 0.6253], ["Al", 0.3616, 0.8364, 0.946], ["O", 0.4188, 0.4471, 0.851], ["Al", 0.6569, 0.653, 0.9499], ["O", 0.5412, 0.6037, 0.9146], ["O", 0.05, 0.9977, 0.9617], ["Al", 0.0982, 0.8936, 0.8937], ["O", 0.3277, 0.7822, 0.8605], ["O", 0.5249, 0.9791, 0.9628], ["B", 0.0334, 0.5321, 0.824], ["O", 0.6477, 0.7286, 0.8238], ["Al", 0.0471, 0.4265, 0.7704], ["O", 0.2873, 0.8577, 0.7686], ["B", 0.5902, 0.8963, 0.7243], ["B", 0.1104, 0.6736, 0.9108], ["O", 0.1857, 0.3049, 0.6274], ["B", 0.9587, 0.3278, 0.6992], ["B", 0.1958, 0.7646, 0.8517], ["O", 0.4571, 0.5446, 0.7716], ["O", 0.8504, 0.0441, 0.7567], ["O", 0.5687, 0.2966, 0.924], ["O", 0.707, 0.4168, 0.7347], ["Al", 0.7862, 0.9062, 0.6827], ["O", 0.6354, 0.7659, 0.625], ["B", 0.4931, 0.6419, 0.6268], ["Al", 0.6276, 0.3285, 0.661], ["O", 0.9559, 0.0347, 0.6234], ["O", 0.0548, 0.6448, 0.6662], ["O", 0.0334, 0.5771, 0.7597], ["B", 0.8825, 0.0871, 0.6366], ["B", 0.1944, 0.1853, 0.6367], ["O", 0.0219, 0.8216, 0.7505], ["Al", 0.6503, 0.9498, 0.9416], ["O", 0.1251, 0.3946, 0.8631], ["O", 0.2228, 0.7934, 0.7142], ["B", 0.2597, 0.9018, 0.6949], ["O", 0.2214, 0.0284, 0.9124], ["Al", 0.2212, 0.4586, 0.8335], ["O", 0.1598, 0.3675, 0.7578], ["Al", 0.7917, 0.1523, 0.743], ["B", 0.0222, 0.8804, 0.777], ["B", 0.4367, 0.0262, 0.6551], ["O", 0.0505, 0.5461, 0.9003], ["O", 0.5762, 0.4373, 0.681], ["O", 0.5379, 0.8705, 0.828], ["O", 0.3309, 0.6829, 0.9628], ["B", 0.7353, 0.729, 0.6388], ["O", 0.7093, 0.3369, 0.9641], ["B", 0.6425, 0.8416, 0.8168], ["Al", 0.1396, 0.748, 0.746], ["O", 0.5295, 0.4872, 0.9639], ["Al", 0.5443, 0.6479, 0.7443], ["O", 0.8201, 0.6905, 0.9665], ["O", 0.898, 0.4702, 0.8317], ["O", 0.5653, 0.0531, 0.7847], ["O", 0.348, 0.9181, 0.6732], ["Al", 0.938, 0.5431, 0.6912], ["O", 0.5734, 0.1671, 0.8384], ["O", 0.9357, 0.9365, 0.7031], ["O", 0.2704, 0.3449, 0.8134], ["O", 0.6046, 0.0242, 0.7322], ["O", 0.8147, 0.1307, 0.9559], ["O", 0.2078, 0.9894, 0.6995], ["O", 0.2603, 0.1279, 0.6243], ["Al", 0.8928, 0.7898, 0.7242], ["O", 0.8029, 0.3916, 0.6734], ["O", 0.6447, 0.8634, 0.7037], ["O", 0.7414, 0.7488, 0.6664], ["B", 0.6582, 0.6008, 0.9007], ["O", 0.7456, 0.6067, 0.9216], ["O", 0.3815, 0.659, 0.6248], ["O", 0.1326, 0.2176, 0.7161], ["O", 0.1215, 0.7642, 0.6235], ["Al", 0.8752, 0.3489, 0.6435], ["Al", 0.3865, 0.7381, 0.8952], ["O", 0.8683, 0.6411, 0.7058], ["O", 0.1376, 0.829, 0.8644], ["O", 0.2386, 0.8883, 0.9619], ["Al", 0.1769, 0.3426, 0.6653], ["B", 0.4188, 0.7412, 0.8442], ["O", 0.2745, 0.2423, 0.7561], ["B", 0.2481, 0.8986, 0.7947], ["O", 0.505, 0.7933, 0.7445], ["O", 0.1291, 0.6641, 0.831], ["Al", 0.9005, 0.6337, 0.9419], ["B", 0.8683, 0.9475, 0.9022], ["O", 0.6804, 0.6136, 0.8739], ["O", 0.1228, 0.8962, 0.7952], ["B", 0.3755, 0.3462, 0.8317], ["Al", 0.2049, 0.0218, 0.9477], ["O", 0.5006, 0.8612, 0.9193], ["B", 0.0643, 0.6471, 0.6386], ["O", 0.9959, 0.2913, 0.9225]]}, "definitions": "The barrier for holes is the channel's valence edge less the insulator's, and that for electrons is the insulator's conduction edge less the channel's. By our own rule, the glass's valence edge passes over one filled level for every 20 anions, which in oxides usually puts it 0.2 to 0.7 eV under the highest, and with nitrogen can put it further. Its conduction edge passes over up to as many empty levels that are spread over fewer than ten atoms.", "run_times": ["r²SCAN and HSE06 on the channel's crystal (4 atoms): 11 s on 16 vCPUs (Intel Xeon).", "melt, quench and vibrations of the glass with PET-MAD, 6 runs (130 atoms): 977 to 2,703 s each on 4 vCPUs (AMD EPYC, Intel Xeon).", "r²SCAN relaxation of the glass in the DFT code, 6 runs (130 atoms): 220 to 573 s each on 16 vCPUs (AMD EPYC, Intel Xeon).", "levels of the glass in the DFT code, once with HSE06 and twice with dielectric-dependent PBE0, 6 runs (130 atoms): 246 to 554 s each on 16 vCPUs (AMD EPYC, Intel Xeon).", "melt and quench of the insulator on the channel with PET-MAD, 10 runs (312 atoms): 1,243 to 1,884 s each on 16 vCPUs (AMD EPYC).", "r²SCAN relaxation of the stack in the DFT code, 10 runs (402 atoms): 347 to 809 s each on 16 vCPUs (AMD EPYC, Intel Xeon)."]}